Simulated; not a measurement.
{"formula": "Li2CaRuF8", "space_group": "Cmmm", "property": "magnetic ground state among collinear orders", "method": {"name": "r²SCAN", "program": "dft", "known_error": "On insulators without a U in our tests, it told rightly whether a magnet has a net moment or is an antiferromagnet in 124 of 135, missed measured ordered moments by 0.4 μB on average, and gave an order to 9 of 22 that really have none. Its competing phases and elements may have used any of our builds. Put on one zero, their energies agreed within 0.13 meV per atom in nine of ten, but about one magnetic run in fifty ended in another state."}, "notes": ["The moments are spins alone, and a site's is that within a sphere whose radius is about 0.4 of its atom's shortest bond. That holds only a third to three quarters of a 4d or 5d ion's spin.", "A label such as F2 counts that element's sites, in the structure's order."], "caution": "Some of these results are doubtful; see the notes after them.", "values": {"magnetic_order": "antiferromagnetic", "kind_of_order_is_decided_in_this_method": true, "net_moment_μB_per_formula_unit": 0.0, "site_moments_μB": {"Ru": [1.13, -1.13], "F2": [0.14, -0.14]}, "list_of_orders": [{"order": "the ground state's order (spins opposed in all of the Ru–Ru pairs at 4.69 Å and all at 6.76 Å)", "energy_meV_per_magnetic_atom": -0.9}, {"order": "spins opposed in all of the Ru–Ru pairs at 4.69 Å and none at 6.76 Å", "energy_meV_per_magnetic_atom": -0.9}, {"order": "spins opposed in half of the Ru–Ru pairs at 4.69 Å and all at 6.76 Å", "energy_meV_per_magnetic_atom": -0.5}, {"order": "spins opposed in half of the Ru–Ru pairs at 4.69 Å and none at 6.76 Å", "energy_meV_per_magnetic_atom": -0.5}, {"order": "parallel spins", "energy_meV_per_magnetic_atom": 0}]}, "structure": {"cell": {"a": 6.351, "b": 6.893, "c": 6.761}, "sites": [["Li", "4k", 0, 0, 0.2076], ["Ca", "2b", 0.5, 0, 0], ["Ru", "2c", 0.5, 0, 0.5], ["F", "4i", 0, 0.1844, 0], ["F", "4j", 0, 0.2293, 0.5], ["F", "8o", 0.2947, 0, 0.283]], "relaxed_in": "r²SCAN", "starting_structure": "a calculated one from the Alexandria database"}, "ground_state": {"method": "r²SCAN", "program": "dft", "energy_above_hull_meV_per_atom": 68}, "notes_on_the_results": {"notes": ["By their coarse meshes of k-points, the list's energies can be several meV off.", "The lowest orders that were compared lie within 1 meV per magnetic atom of each other, so in this method the crystal would order only below about 10 K, if at all, unless other pairs of spins couple more strongly.", "Spins are opposed in all of the Ru–Ru pairs at 4.69 Å and in none at 6.35 Å.", "This is the lowest state found from seven collinear starts. The list's distances and energies, per Ru, are from rougher runs with fewer k-points, on the structure relaxed from parallel spins. With the full k-points, and relaxed only where that promised a gain, this state lies 0.9 meV per Ru below parallel spins. Relaxing this order promised next to no gain, so its structure is the one to which the parallel start relaxed. The list leaves out further states, from 0.0 up.", "Without a U, the gap in r²SCAN of a compound with moments on an open d shell can be several times too narrow.", "The ground state leaves out spin–orbit coupling, which is strong on Ru, and can change or remove the moments, and with them the order and any gap."]}}